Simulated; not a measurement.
{"formula": "Na3Dy2TmTe6", "space_group": "C2/m", "property": "band gap", "method": {"name": "HSE06, without phonons or spin–orbit coupling, but for the values that name the coupling", "program": "our DFT code", "known_error": "In our tests on six semiconductors with 4f electrons in the core, HSE06's gap was narrower than the measured one, mostly an edge of absorption, by 0.35 eV on average and by up to 0.6."}, "notes": ["HSE06's band edges were sought on its k-mesh, at points where the ground state's bands lie at or near their edges, and where its own levels pointed to a narrower gap. So a place that symmetry doesn't fix is usually taken from those bands, and is only rough.", "Real 4f levels can lie within the gap, and absorb light below it.", "Coordinates of k are in the reciprocal axes of the conventional cell.", "The remaining notes are on the crystal's structure and ground state.", "Dy and Tm are calculated as trivalent, with their 4f electrons held in the core, so those moments and levels are left out. Their PAW files are pslibrary's, regenerated with an added f projector that was set by agreement with VASP.", "Tm's empty 4f level may really lie below the conduction band, and narrow the gap.", "The ground state's values with spin–orbit coupling are our DFT code's without it, plus the changes that VASP finds in r²SCAN, since our DFT code can't add it with our PAW files that hold 4f electrons in the core."], "caution": "The crystal's structure or ground state is in some doubt; see the notes after the results.", "values": {"band_gap_eV": 1.79, "gap_type": "indirect", "valence_top_at": "Γ", "conduction_bottom_at": "zone-boundary point k = (0, 1, 0)", "least_direct_gap_eV": 2.48, "least_direct_gap_at": "near k = (0.01, 0.8, 0)", "band_gap_with_spin_orbit_eV": 1.48, "least_direct_gap_with_spin_orbit_eV": 2.34}, "structure": {"cell": {"a": 7.571, "b": 13.111, "c": 7.841, "beta": 108.77}, "sites": [["Na", "2a", 0, 0, 0], ["Na", "4g", 0, 0.3321, 0], ["Dy", "4h", 0, 0.1665, 0.5], ["Tm", "2d", 0, 0.5, 0.5], ["Te", "4i", 0.2478, 0, 0.7342], ["Te", "8j", 0.2432, 0.3348, 0.7341]], "relaxed_in": "r²SCAN+rVV10", "starting_structure": "a calculated one from the Alexandria database"}, "ground_state": {"method": "r²SCAN+rVV10", "program": "our DFT code", "energy_above_hull_meV_per_atom": 0, "band_gap_eV": 1.45, "band_gap_with_spin_orbit_eV": 1.14, "magnetic_order_without_4f_moments": "none"}, "notes_on_the_results": {"notes": ["The gap with spin–orbit coupling is HSE06's, less the 0.31 eV that the coupling takes from the gap in VASP's r²SCAN on this structure. That is only an estimate, and may be too wide, since VASP's band edges weren't searched for. The least direct gap with it is estimated in the same way. The coupling can't be added in our DFT code, since our PAW files with 4f electrons in the core are only scalar-relativistic.", "The remaining notes are on the crystal's structure and ground state.", "The ground state's band edges weren't searched for again with spin–orbit coupling, so its gap with that may be too wide."]}, "run_times": {"this_property": ["Our DFT code, HSE06 single point with band energies (12 atoms, 36 k-points, bands at 5 k-points): 2.1 min on 16 vCPUs (AMD EPYC)."]}}